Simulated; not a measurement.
{"material": "amorphous SiO₂/largely crystalline HfO₂ with an oxide layer of 75% Zr and 25% Pm", "family": "dipole layers between amorphous silica and largely crystalline hafnia", "design": {"dopant": "Zr", "codopant": "Pm", "share": 25}, "added_cations_1e14_per_cm2": {"Pm": 1.81, "Zr": 5.44}, "method": "Learned potentials made this structure. NEP89 quenched the two films, and PET-MAD relaxed them, and then, with every mass set to 25 u, melted the middle of the stack at 5000 K, held it at 3200 K for 4.5 ps, cooled it to 1400 K in 9 ps and then to 100 K, and relaxed it. r²SCAN in our DFT code at 500 eV (PAW, Γ point, dipole correction) then relaxed it for up to 12 steps, towards 0.12 eV/Å. Atoms tagged 0 stayed where the potentials put them, and those tagged 2 moved as one body. The undoped stacks' and crystalline oxides' values were calculated beforehand in our DFT code, with the same PAW files. A threshold shift is the vacuum step of a blank, which is the same stack with a layer of HfO₂, less this stack's. The learned potential is poor for open 4f shells, so it melted La in place of Pm, and only the DFT relaxation tells the two apart. There Pm is trivalent, with its 4f electrons held in the core, so their levels are left out of the gap.", "check_against_measurements": "This method missed its check: for six elements, differences between mean shifts were 0.32 V off, where 0.25 was allowed and predicting no change gives 0.44. That supports a large change's direction, and not its size. The other quantities are unchecked. No measured shift was compared for Pm. No measured shift was compared for Zr.", "limits": "There is no silicon channel, gate metal or fixed charge, and the layer was put at the interface by hand. The potentials have no explicit long-range electrostatics. PET-MAD's energies favour large dipoles more than r²SCAN's do, so it probably exaggerates differences between layers. The slab's free faces can set its gap. The melt's height is fixed by an assumed volume for each oxide, which the added thickness mostly repeats.", "note": "This is one small glass. Its step scatters from glass to glass by 0.6 to 1.2 V, depending on the layer, so only the mean of many is a prediction. A state's shares are as our DFT code divides it among the atoms, and another division would give other shares.", "caution": "Some of these results are doubtful; see the notes after them.", "zero_of_the_shifts": "The blank only adds HfO₂ to HfO₂, which should shift nothing, yet its vacuum step lies 0.26 ± 0.05 V from that of the stack with no layer, for an unknown cause. So the zero of these shifts is unsure by about that much, and those from the blank were mostly more negative than the measured ones. This layer's mean shift is negative from the blank and positive from the stack with no layer, so the calculation doesn't show which way it moves a threshold.", "threshold_shift_of_all_cells_V": {"mean": -0.224, "standard_error": 0.069, "cells": 126, "mean_from_the_stack_with_no_layer": 0.037}, "r2SCAN": {"vacuum_step_hafnia_less_silica_eV": -2.197, "slab_gap_eV": 3.938, "highest_filled_state_shares": {"O": 0.94, "Si": 0.02, "Hf": 0.0, "Pm": 0.02, "Zr": 0.02}, "lowest_empty_state_shares": {"O": 0.4, "Si": 0.0, "Hf": 0.59, "Pm": 0.0, "Zr": 0.0}, "threshold_shift_V": 0.696, "largest_force_left_eV_per_angstrom": 0.101, "dopants": {"Pm": {"effective_coordination_number": 4.3, "oxygen_bond_angstrom": 2.332, "share_of_its_oxygens_on_Si": 0.44, "share_of_its_oxygens_on_Hf": 0.33}, "Zr": {"effective_coordination_number": 4.78, "oxygen_bond_angstrom": 2.048, "share_of_its_oxygens_on_Si": 0.43, "share_of_its_oxygens_on_Hf": 0.39}}, "Si_O_Si_bridges": 42, "oxygens_on_one_Si": 12, "O_O_bonds": 0}, "structure_from_the_learned_potentials": {"cell_angstrom": [10.5, 10.5, 29.0], "elements": "O Si O O O O Si O O O Si O O O Si O O Si O Si O Si O O O Si O Si Si O Si Si O O O O Si O O O O O Si O O O O O Si Si Si Si O O O O O O O O Si O O Si Si Si O O Si O Si O O Hf O Hf Hf Hf Hf O Hf O Hf Hf O O Hf O Hf O Hf O Hf O O Hf O O O Hf O Hf O O O O O O O O O O Hf O O O O O O O O O O O Hf Hf Hf O Hf O O Hf O O O O Hf O Hf O Hf O O O O Pm O O O O Zr Zr O O O O Zr Zr O Zr O Pm O Zr O O O", "tags": "01010000100110100100010101110100001000111101111011010101101111101001001111221122122112121211222211111221222112212122211112221221111212111222212111111111111111111111111", "positions_angstrom": [[2.121, 7.28, 5.113], [6.218, 8.545, 9.827], [10.264, 1.556, 7.848], [6.047, 2.868, 12.773], [2.691, 8.242, 7.603], [8.355, 8.876, 6.668], [4.831, 10.38, 5.997], [0.05, 10.174, 5.888], [8.442, 0.286, 12.368], [6.27, 8.581, 8.236], [0.687, 0.964, 6.625], [3.073, 10.453, 12.059], [1.521, 2.461, 9.723], [10.127, 7.461, 5.484], [2.243, 0.457, 13.36], [0.096, 8.623, 7.9], [5.405, 4.219, 6.263], [5.475, 5.786, 10.061], [1.073, 3.748, 7.453], [0.381, 2.865, 8.608], [3.674, 9.359, 5.419], [9.705, 4.345, 11.03], [3.021, 3.514, 5.59], [9.996, 8.541, 12.227], [0.8, 4.905, 5.13], [6.882, 3.268, 11.454], [2.466, 6.769, 18.172], [5.876, 4.215, 16.401], [0.868, 6.426, 5.697], [6.034, 4.4, 10.664], [1.425, 3.586, 5.878], [3.498, 0.993, 8.22], [4.831, 1.484, 5.523], [4.603, 10.494, 7.59], [7.326, 9.622, 10.34], [6.742, 6.724, 6.506], [9.913, 8.779, 6.438], [4.023, 2.496, 7.822], [3.748, 0.84, 9.811], [1.97, 4.962, 10.206], [9.42, 9.837, 14.536], [9.663, 5.991, 11.188], [6.857, 8.356, 6.75], [4.073, 6.314, 10.646], [2.43, 9.735, 14.375], [9.799, 3.779, 9.472], [6.516, 7.025, 10.305], [1.055, 6.288, 7.316], [2.458, 6.393, 10.796], [9.439, 6.974, 12.481], [1.317, 7.613, 8.206], [9.787, 9.995, 12.938], [0.813, 2.128, 5.475], [0.626, 0.462, 12.926], [2.126, 0.716, 7.367], [5.651, 0.277, 11.961], [3.188, 3.254, 11.8], [6.137, 9.443, 5.754], [8.357, 3.846, 11.758], [1.659, 7.418, 9.784], [4.29, 10.416, 11.032], [0.483, 3.685, 11.816], [4.542, 5.211, 16.516], [5.452, 5.758, 6.877], [7.192, 0.4, 11.318], [3.242, 7.932, 6.085], [4.287, 6.706, 6.27], [4.75, 9.009, 10.372], [4.372, 2.923, 6.279], [5.309, 5.519, 8.483], [1.869, 3.523, 10.937], [10.326, 6.344, 13.733], [4.275, 4.381, 20.065], [7.742, 5.613, 18.521], [2.497, 3.286, 21.866], [4.247, 4.7, 22.351], [4.121, 5.688, 18.512], [9.515, 2.992, 19.732], [4.247, 9.947, 22.365], [6.001, 5.812, 22.071], [5.981, 8.187, 19.787], [9.496, 3.282, 21.87], [0.747, 4.698, 22.351], [2.431, 8.138, 19.83], [0.866, 5.19, 16.28], [2.497, 0.56, 22.069], [9.432, 8.237, 19.746], [4.246, 8.574, 23.837], [0.768, 0.335, 18.628], [7.743, 3.325, 23.824], [4.245, 0.317, 18.522], [5.94, 6.656, 18.312], [9.498, 2.031, 23.453], [2.496, 8.534, 21.881], [4.244, 3.328, 23.822], [0.748, 9.946, 22.365], [7.79, 1.853, 19.895], [9.442, 4.33, 18.254], [2.43, 9.432, 18.299], [0.638, 5.621, 18.341], [4.116, 10.298, 16.52], [7.749, 4.698, 22.355], [0.747, 6.132, 23.882], [7.739, 9.623, 20.237], [4.248, 0.889, 23.882], [5.994, 3.288, 21.867], [5.995, 8.535, 21.882], [0.775, 4.424, 20.117], [7.679, 4.396, 20.18], [0.748, 0.888, 23.883], [0.75, 3.326, 23.822], [0.725, 1.866, 20.027], [2.497, 7.279, 23.461], [4.185, 7.106, 20.031], [7.753, 6.132, 23.885], [9.497, 0.555, 22.074], [5.999, 0.56, 22.071], [0.636, 7.094, 19.842], [2.564, 4.432, 14.493], [5.912, 1.469, 18.241], [0.738, 9.604, 20.252], [9.498, 5.81, 22.067], [9.495, 8.532, 21.88], [4.247, 6.133, 23.881], [5.986, 2.884, 19.757], [7.746, 9.946, 22.367], [5.998, 2.036, 23.452], [6.06, 9.487, 18.285], [2.481, 2.945, 19.744], [4.217, 1.861, 20.029], [2.478, 1.521, 18.201], [2.498, 2.037, 23.451], [4.233, 9.623, 20.201], [2.496, 5.812, 22.066], [7.754, 0.55, 16.392], [9.441, 9.577, 18.269], [7.684, 0.332, 18.487], [7.748, 0.887, 23.887], [9.499, 7.278, 23.461], [0.747, 8.573, 23.837], [5.999, 7.281, 23.462], [7.766, 7.071, 19.974], [7.742, 8.572, 23.838], [0.861, 7.764, 15.655], [5.436, 2.976, 15.487], [5.825, 0.138, 15.177], [2.94, 1.766, 14.079], [9.347, 6.824, 17.953], [7.169, 1.866, 10.624], [2.408, 4.147, 18.066], [1.752, 6.359, 14.351], [1.782, 3.476, 16.03], [4.962, 5.395, 13.637], [0.155, 2.544, 15.466], [8.044, 7.138, 13.257], [9.618, 1.557, 18.045], [9.734, 0.882, 15.939], [5.344, 6.661, 15.054], [3.456, 7.377, 15.265], [4.269, 3.483, 13.482], [7.001, 5.379, 16.007], [8.902, 7.515, 15.376], [2.161, 6.643, 12.374], [2.372, 8.992, 16.157], [6.393, 8.367, 15.165], [6.248, 4.018, 18.013], [0.861, 10.487, 16.573]]}, "structure_after_r2SCAN": {"cell_angstrom": [10.5, 10.5, 29.0], "elements": "O Si O O O O Si O O O Si O O O Si O O Si O Si O Si O O O Si O Si Si O Si Si O O O O Si O O O O O Si O O O O O Si Si Si Si O O O O O O O O Si O O Si Si Si O O Si O Si O O Hf O Hf Hf Hf Hf O Hf O Hf Hf O O Hf O Hf O Hf O Hf O O Hf O O O Hf O Hf O O O O O O O O O O Hf O O O O O O O O O O O Hf Hf Hf O Hf O O Hf O O O O Hf O Hf O Hf O O O O Pm O O O O Zr Zr O O O O Zr Zr O Zr O Pm O Zr O O O", "tags": "01010000100110100100010101110100001000111101111011010101101111101001001111221122122112121211222211111221222112212122211112221221111212111222212111111111111111111111111", "positions_angstrom": [[2.121, 7.28, 5.113], [6.073, 8.526, 9.806], [10.264, 1.556, 7.848], [5.88, 2.833, 12.731], [2.691, 8.242, 7.603], [8.355, 8.876, 6.668], [4.831, 10.38, 5.997], [0.05, 10.174, 5.888], [8.122, 0.203, 12.43], [6.27, 8.581, 8.236], [0.687, 0.964, 6.625], [2.807, 10.34, 11.975], [1.449, 2.38, 9.73], [10.127, 7.461, 5.484], [1.818, 0.121, 13.231], [0.096, 8.623, 7.9], [5.405, 4.219, 6.263], [5.407, 5.774, 10.064], [1.073, 3.748, 7.453], [0.381, 2.865, 8.608], [3.674, 9.359, 5.419], [9.553, 4.221, 10.957], [3.021, 3.514, 5.59], [9.58, 8.363, 11.903], [0.8, 4.905, 5.13], [6.737, 3.21, 11.434], [1.848, 5.781, 17.985], [5.326, 3.325, 16.22], [0.868, 6.426, 5.697], [5.994, 4.403, 10.656], [1.425, 3.586, 5.878], [3.498, 0.993, 8.22], [4.831, 1.484, 5.523], [4.603, 10.494, 7.59], [7.113, 9.622, 10.374], [6.742, 6.724, 6.506], [9.913, 8.779, 6.438], [4.023, 2.496, 7.822], [3.676, 0.836, 9.814], [1.959, 4.848, 10.159], [9.079, 9.328, 14.325], [9.355, 5.846, 10.964], [6.857, 8.356, 6.75], [3.998, 6.246, 10.677], [1.981, 9.276, 14.088], [9.718, 3.693, 9.416], [6.404, 7.034, 10.329], [1.055, 6.288, 7.316], [2.379, 6.288, 10.774], [9.067, 6.814, 12.244], [1.317, 7.613, 8.206], [9.413, 9.722, 12.763], [0.813, 2.128, 5.475], [0.248, 0.165, 12.733], [2.126, 0.716, 7.367], [5.379, 0.178, 12.032], [3.049, 3.008, 11.77], [6.137, 9.443, 5.754], [8.268, 3.63, 11.73], [1.623, 7.353, 9.782], [4.075, 10.332, 11.008], [0.374, 3.677, 11.773], [3.898, 4.159, 16.26], [5.452, 5.758, 6.877], [6.909, 0.367, 11.358], [3.242, 7.932, 6.085], [4.287, 6.706, 6.27], [4.574, 8.957, 10.312], [4.372, 2.923, 6.279], [5.309, 5.519, 8.483], [1.768, 3.442, 10.924], [9.956, 6.132, 13.466], [3.594, 3.437, 19.82], [7.139, 4.701, 18.128], [1.852, 2.295, 21.589], [3.602, 3.709, 22.075], [3.481, 4.716, 18.258], [8.891, 2.113, 19.47], [3.602, 8.956, 22.088], [5.356, 4.821, 21.794], [5.327, 7.263, 19.483], [8.851, 2.292, 21.593], [0.102, 3.707, 22.075], [1.801, 7.184, 19.534], [0.343, 4.561, 15.952], [1.852, -0.431, 21.792], [8.786, 7.308, 19.423], [3.601, 7.583, 23.56], [0.146, -0.55, 18.42], [7.098, 2.334, 23.547], [3.658, -0.556, 18.341], [5.2, 5.867, 17.815], [8.853, 1.041, 23.176], [1.851, 7.543, 21.605], [3.599, 2.337, 23.545], [0.103, 8.955, 22.088], [7.186, 0.91, 19.677], [8.803, 3.451, 17.954], [1.84, 8.527, 18.033], [-0.003, 4.737, 17.982], [3.615, 9.644, 16.301], [7.104, 3.707, 22.078], [0.102, 5.141, 23.605], [7.124, 8.671, 19.96], [3.603, -0.102, 23.605], [5.349, 2.297, 21.591], [5.35, 7.544, 21.605], [0.142, 3.475, 19.821], [7.068, 3.467, 19.887], [0.103, -0.103, 23.606], [0.105, 2.336, 23.545], [0.08, 0.935, 19.822], [1.852, 6.288, 23.184], [3.59, 6.142, 19.759], [7.108, 5.141, 23.608], [8.852, -0.436, 21.797], [5.354, -0.43, 21.794], [-0.03, 6.159, 19.525], [2.146, 4.022, 14.192], [5.328, 0.588, 18.003], [0.096, 8.632, 19.972], [8.854, 4.819, 21.79], [8.85, 7.541, 21.603], [3.602, 5.142, 23.604], [5.396, 1.951, 19.526], [7.101, 8.955, 22.09], [5.353, 1.045, 23.175], [5.441, 8.617, 18.044], [1.841, 2.026, 19.477], [3.629, 0.937, 19.819], [1.886, 0.548, 18.092], [1.853, 1.046, 23.174], [3.602, 8.653, 19.948], [1.851, 4.821, 21.789], [7.198, -0.184, 16.163], [8.824, 8.685, 17.96], [7.076, -0.563, 18.247], [7.103, -0.104, 23.61], [8.854, 6.287, 23.184], [0.102, 7.582, 23.56], [5.354, 6.29, 23.186], [7.081, 6.139, 19.583], [7.098, 7.581, 23.561], [0.394, 7.213, 15.537], [5.073, 2.105, 15.218], [5.347, -0.554, 15.002], [2.312, 1.419, 14.109], [8.718, 5.965, 17.596], [6.884, 1.792, 10.605], [1.755, 3.188, 17.724], [1.33, 5.888, 14.18], [1.326, 2.846, 15.584], [4.681, 5.037, 13.802], [-0.403, 1.974, 15.25], [7.698, 6.95, 13.056], [9.001, 0.713, 17.855], [9.17, 0.354, 15.759], [4.887, 6.123, 15.395], [2.989, 6.818, 15.298], [4.053, 3.189, 13.459], [6.491, 4.478, 16.01], [8.561, 7.119, 15.144], [1.97, 6.432, 12.335], [1.853, 8.52, 15.884], [6.029, 7.713, 15.206], [5.555, 3.14, 17.845], [0.279, 9.886, 16.357]]}, "notes_on_the_results": {"known_limit": "Where our DFT code holds a lanthanide's 4f shell in the core, it uses pslibrary's PAW files with an added f projector. That projector was set by agreement with VASP, so a repeat in VASP isn't wholly independent. "}, "run_times": ["melt and quench of 2 cells with the learned potential PET-MAD, 64 runs (167 atoms): 2,367 to 5,759 s each on 4 vCPUs (AMD EPYC, Intel Xeon).", "r²SCAN relaxation in our DFT code, 127 runs (167 atoms): 127 to 958 s each on 16 vCPUs (AMD EPYC, Intel Xeon).", "HSE06 single point in our DFT code, 4 runs (167 atoms): 510 to 1,216 s each on 16 vCPUs (AMD EPYC, Intel Xeon)."]}